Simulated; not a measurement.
{"formula": "Cu5Zn4Al", "space_group": "P4/mmm", "property": "plasma frequency and Fermi velocity", "method": {"name": "r²SCAN", "program": "The DFT code and BoltzTraP2 26.3.1", "known_error": "In our tests on 28 metals, its plasma frequencies missed the measured ones by 13% in the median and were mostly too high, most of all in the magnets Fe and FeSn, at 1.7 and 2.6 times the measured."}, "notes": ["BoltzTraP2 interpolated the bands from 1020 irreducible k-points. The sums over the Fermi surface are at 300 K, without spin–orbit coupling. The plasma frequency is Drude's, unscreened. All electrons are taken to have one mean free path λ, which isn't calculated. Correlations that make electrons heavier are left out."], "structure": {"cell": {"a": 2.927, "c": 14.605}, "sites": [["Cu", "1a", 0, 0, 0], ["Cu", "2g", 0, 0, 0.1991], ["Cu", "2g", 0, 0, 0.3993], ["Zn", "2h", 0.5, 0.5, 0.0994], ["Zn", "2h", 0.5, 0.5, 0.2981], ["Al", "1d", 0.5, 0.5, 0.5]], "relaxed_in": "r²SCAN", "starting_structure": "a calculated one from the Alexandria database"}, "values": {"plasma_frequency_eV": 8.31, "rms_fermi_velocity_1e5_m_per_s": 12.3, "resistivity_times_mean_free_path_1e-16_ohm_m2": 9.0, "lowest_plasma_frequency_eV": 8.04, "highest_plasma_frequency_eV": 8.44, "resistivity_times_mean_free_path_along_best_axis_1e-16_ohm_m2": 8.55, "resistivity_times_mean_free_path_along_worst_axis_1e-16_ohm_m2": 10.1}, "ground_state": {"method": "r²SCAN", "program": "dft", "energy_above_hull_meV_per_atom": 20, "magnetic_order": "none"}, "notes_on_the_results": {"notes": ["The plasma frequency is 8.44 eV in the ab plane and 8.04 along c, with a root mean square of 8.31. On their own k-mesh, these sums have 0.22 states per eV and atom at the Fermi level.", "The resistivity times λ is 8.55 × 10⁻¹⁶ Ω m² in the ab plane and 10.1 along c, with a harmonic mean of 9.00."]}, "run_times": {"this_property": ["r²SCAN single point with band energies (10 atoms, 507 k-points, bands at 77 k-points): 18 s on 4 vCPUs (AMD EPYC).", "r²SCAN single point with band energies, 6 runs (10 atoms, 507 k-points): from 9 s (bands at 162 k-points) to 22 s (bands at 1,020 k-points) on 16 vCPUs (AMD EPYC), summing to 90 s.", "BoltzTraP2, band interpolation and Boltzmann transport, 4 runs (10 atoms, 6 bands): from 10 s (77 irreducible k-points) to 17 s (1,020 irreducible k-points) on 4 vCPUs (Intel Xeon), summing to 56 s.", "Together these used 29 vCPU-minutes."]}}